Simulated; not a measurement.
{"formula": "Fe2Ge", "space_group": "P-62m", "property": "magnetic moments under pressure", "method": {"name": "r²SCAN, from cells of slightly less and more volume with the shape and atoms relaxed, at 0 K", "program": "dft", "known_error": "In our tests of r²SCAN on three strongly magnetic metals, the net moment's fall with pressure was within 12% of the measured one in two of them, but three times too small in YFe₂, and in 29 crystals whose d ln m/d ln V was 1 or more, another meta-GGA found no magnetic order in half, and typically differed by a factor of two in the rest."}, "notes": ["The remaining notes are on the crystal's structure and ground state.", "r²SCAN puts the magnetic metals Cr, Fe and Co too low in energy beside many of their compounds, so one that has been made can seem unstable, most of all where that element is among its competing phases.", "r²SCAN can give a metal moments that are too large, or that the real one lacks, and can choose the wrong order."], "caution": "Some of these results are doubtful; see the notes after them.", "values": {"log_moment_slope_with_log_volume": 0.59, "hydrostatic_bulk_modulus_GPa": 159}, "structure": {"cell": {"a": 6.528, "c": 3.047}, "sites": [["Fe", "3f", 0.3892, 0, 0], ["Fe", "3g", 0.7268, 0, 0.5], ["Ge", "1a", 0, 0, 0], ["Ge", "2d", "1/3", "2/3", 0.5]], "relaxed_in": "r²SCAN", "starting_structure": "a calculated one from the Open Quantum Materials Database"}, "ground_state": {"method": "r²SCAN", "program": "dft", "energy_above_hull_meV_per_atom": 107, "magnetic_order": "ferromagnetic"}, "notes_on_the_results": {"notes": ["With 2% less and more volume (steps of 0.02 in ln V), and the shape and atoms relaxed, in the same magnetic order, the pressure changes by +3.40 and −2.97 GPa, which is a bulk modulus of 159 GPa. Each 1% of volume changes a by 0.18% and c by 0.64%.", "The integral of the spin density's size, which is 1.73 μB per atom, changes by −1.07% when squeezed and by +1.28% when stretched, so d ln m/d ln V is 0.59. The net moment changes by −0.028 and +0.043 μB per formula unit.", "Its elastic constants didn't settle whether the structure is mechanically stable, and these results are for it with its symmetry kept.", "The remaining notes are on the crystal's structure and ground state.", "Another structure of this formula, one built by analogy with a form of Ni₂Ge, in space group Pnma, lies 25 meV per atom below the crystal."]}, "run_times": {"this_property": ["r²SCAN relaxation in a fixed cell, 7 runs (9 atoms, 1,024 k-points, spin-polarised): from 28 s (2 steps) to 33 s (3 steps) on 16 vCPUs (AMD EPYC), summing to 3.5 min."]}}